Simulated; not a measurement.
{"formula": "PtAg3", "space_group": "Pm-3m", "property": "surface energy and work function", "of": {"face": "(1 1 0)", "terminations": ["PtAg, with 2 Ag at 1.43 Å beneath it as cut", "2 Ag, with PtAg at 1.43 Å beneath it as cut"]}, "method": {"name": "r²SCAN on a slab", "program": "dft", "known_error": "In our r²SCAN tests, work functions were 0.2 eV too low on average and up to 0.7 (37 faces of 16 crystals), and five elements' mean surface energies within 21% of measurement; compounds' are untested."}, "notes": ["The surface stress is rough: in our test on one face of a metal, it went from 0.8 to 1.9 N/m with the mesh and the thickness.", "The cut breaks 25.8 Ag–Ag (2.86 Å) and 25.8 Pt–Ag (2.86 Å) bonds per nm², for the two new faces together.", "The slab's two sides differ, so its energy and stress are their means, and any pair of numbers is in the order of the terminations.", "The slab is bare and stoichiometric. A learned potential (PET-OMat) chose its cut and starting positions, from which r²SCAN relaxed it, with its middle held. A reconstruction may have been missed, and no other thickness was tried.", "The values leave out spin–orbit coupling."], "caution": "The crystal's structure or ground state is in some doubt; see the notes after the results.", "structure": {"cell": {"a": 4.051}, "sites": [["Pt", "1a", 0, 0, 0], ["Ag", "3c", 0, 0.5, 0.5]], "relaxed_in": "r²SCAN", "starting_structure": "a calculated one from the Materials Project", "slab": {"atoms": 20, "thickness_A": 14.3, "surface_cell": {"a": 4.05, "b": 5.73, "gamma": 90.0}}}, "values": {"mean_surface_energy_J_per_m2": 1.31, "work_function_eV": [4.58, 4.34], "mean_tensile_surface_stress_averaged_over_directions_N_per_m": 1.2, "outer_atoms_move_out_from_slab_middle_A": [{"Pt": -0.2, "Ag": -0.03}, {"Ag": -0.05}]}, "ground_state": {"method": "r²SCAN", "program": "dft", "energy_above_hull_meV_per_atom": 27, "magnetic_order": "none"}, "notes_on_the_results": {"notes": ["Another cut of this face gives 1.26 J/m².", "The remaining notes are on the crystal's structure and ground state.", "Learned potentials relaxed some other structures of this formula and put them higher, and DFT didn't calculate them, so one may still be lower."]}, "run_times": {"this_property": ["The learned potential PET-OMat, first guess at the structure, which DFT may not use (4 atoms): 8 s on 4 vCPUs (Intel Xeon).", "The learned potential PET-OMat, screening and relaxations of candidate slabs, 3 runs (at most 112 atoms): from 20 s (1 face) to 56 s (8 faces) on 16 vCPUs (Intel Xeon), summing to 1.7 min.", "r²SCAN relaxation in a fixed cell, 4 runs (cell with vacuum): from 54 s (16 atoms, 81 k-points, 3 steps) to 3.4 min (20 atoms, 63 k-points, 4 steps) on 16 vCPUs (AMD EPYC), summing to 8.0 min.", "r²SCAN single point, 3 runs (cell with vacuum): from 23 s (28 atoms, 100 k-points) to 2.0 min (40 atoms, 70 k-points) on 16 vCPUs (AMD EPYC), summing to 3.9 min.", "r²SCAN single point, 5 runs: from 14 s (4 atoms, 3,136 k-points) to 82 s (8 atoms, 1,610 k-points) on 4 vCPUs (AMD EPYC), summing to 3.9 min.", "Together these used 3.9 vCPU-hours.", "These runs were for 4 cuts of its faces together."]}}